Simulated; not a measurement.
{"formula": "CsAg2Cl3", "space_group": "Immm", "property": "orbital make-up of the electronic states", "method": {"name": "r²SCAN+rVV10, with Löwdin's projections of the states", "program": "our DFT code", "known_error": "In our tests on 61 crystals, our DFT code and VASP agreed within 0.05 eV on a centre and 1 point on a share nine times in ten, but another choice of orbitals often changes a share by 10 to 60% of itself, and typically moves a centre by 0.1 eV, or by 0.3 for an early metal's d and 0.7 for a metal's p."}, "notes": ["Our DFT code projects the states on free atoms' orbitals, made orthogonal by Löwdin's method, and our own script averages over energy, so counts and shares are approximate.", "A shell's centre is the mean energy of the middle 80% of its filled states, over all its element's atoms, and its marks are the means around their 10% and 90% points. Its count includes its share of the bonds, so a formally empty shell has one too.", "Energies are from the valence-band top, and states are counted down to −12 eV, or −17 for Cs 5p and Cl 3p. A shell may have gaps between its marks, so its centre is a mean and needn't be a level. Weight in a distant band can pull a mark far out, and the centre too.", "The shares of the highest filled and the lowest empty state are means over any states that are degenerate with them. Those within 0.3 eV can differ, since a flatter band nearby can outweigh that state.", "The empty d shell of Cs isn't projected on, so the other atoms' shares take in part of that weight.", "These states are calculated without spin–orbit coupling, which would split Cs 5p.", "The remaining notes are on the crystal's structure and ground state.", "r²SCAN+rVV10 puts Cu's and Ag's filled d levels too high, so such a compound's gap is typically 1 to 2 eV too narrow, and can close."], "caution": "Some of these results are doubtful; see the notes after them.", "structure": {"cell": {"a": 4.416, "b": 5.539, "c": 13.489}, "sites": [["Cs", "2a", 0, 0, 0], ["Ag", "4i", 0, 0, 0.3099], ["Cl", "2c", 0.5, 0.5, 0], ["Cl", "4j", 0.5, 0, 0.2042]], "relaxed_in": "r²SCAN+rVV10", "starting_structure": "a calculated one, made by putting other elements into a structure from the Materials Project or the Crystallography Open Database and relaxing it with the learned potential PET-OMat"}, "values": {"filled_shells": {"Cs 5p": {"electrons_per_atom": 6.0, "centre_eV": -7.72, "lower_mark_eV": -7.9, "upper_mark_eV": -7.3}, "Ag 4d": {"electrons_per_atom": 9.9, "centre_eV": -2.31, "lower_mark_eV": -4.1, "upper_mark_eV": -1.0}, "Cl 3p": {"electrons_per_atom": 5.7, "centre_eV": -3.11, "lower_mark_eV": -4.5, "upper_mark_eV": -1.0}}, "shares_within_0.3_eV_of_the_valence_band_top_percent": {"Cl 3p": 50, "Ag 4d": 49, "the rest": 1}, "shares_within_0.3_eV_of_the_conduction_band_bottom_percent": {"Cl 3p": 6, "the rest": 94}, "shares_of_the_highest_filled_state_percent": {"Cl 3p": 51, "Ag 4d": 48}, "shares_of_the_lowest_empty_state_percent": {"Cl 3p": 3, "the rest": 96}}, "ground_state": {"method": "r²SCAN+rVV10", "program": "our DFT code", "energy_above_hull_meV_per_atom": 7, "magnetic_order": "none"}, "notes_on_the_results": {"notes": ["The highest energy at which Cs 5p holds most of the states is −7.46 eV, and the next band begins 2.45 eV above that.", "The rest of the states lies in shells that aren't named, such as most elements' outer s, or in no orbital, as between the atoms. At the conduction-band bottom it is so large that the named shells are a poor description. Most metals' empty p shells aren't projected on, so their neighbours' counts and shares take in part of that weight."]}, "run_times": {"this_property": ["Our DFT code, r²SCAN+rVV10 single point with density of states (6 atoms, 6×6×6 k-mesh, 13×13×13 k-mesh for the density of states): 13 s on 16 vCPUs (AMD EPYC)."]}}